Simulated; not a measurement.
{"formula": "NiCoGeO4", "space_group": "Imma", "property": "magnetic ordering temperature, exchange couplings and magnons", "method": {"name": "r²SCAN+U (U = 2.4 eV on Ni and 2.3 eV on Co) fit to collinear orders' energies, with a classical Monte Carlo", "program": "The DFT code and UppASD 6.0.2", "known_error": "On oxides and fluorides with a U it was mostly too low, and came within a quarter of the measured ordering temperature for 7 of 9 in our first test but only 1 of 11 in a second, where it gave 0.1 to 2 times the measured one, and it was far too high for a ferromagnetic iodide."}, "notes": ["These values belong to the calculated collinear order, which may well not be the real one, and another order would have others.", "The couplings are from the energies of collinear orders, with the relaxed crystal held. 26 runs were made, in cells of up to 56 atoms. The k-meshes have 16 to 36 points.", "The model leaves out anisotropy, which can hold a collinear order against a small gain.", "The Curie–Weiss temperature is much rougher than an ordering temperature, and can have the wrong sign where couplings compete.", "A coupling's neighbours are the number of such pairs that an atom of its first site has, on average.", "With a U the couplings and magnons may still be too strong. Classical spins order too low, which can hide that in the temperature.", "The remaining notes are on the crystal's structure and ground state.", "In our tests on oxides, the gap in r²SCAN with a U missed measured ones by 0.5 eV on average, and was about as often too wide as too narrow.", "r²SCAN+U can choose the wrong magnetic order, or give one to a crystal that really has none."], "caution": "Some of these results are doubtful; see the notes after them.", "structure": {"cell": {"a": 5.845, "b": 5.883, "c": 8.277}, "sites": [["Ni", "4a", 0, 0, 0], ["Co", "4c", 0.25, 0.25, 0.25], ["Ge", "4e", 0, 0.25, 0.6263], ["O", "8h", 0, 0.0034, 0.7503], ["O", "8i", 0.2505, 0.25, 0.9978]], "relaxed_in": "r²SCAN+U (U = 2.4 eV on Ni and 2.3 eV on Co)", "starting_structure": "a calculated one from the Alexandria database"}, "values": {"neel_temperature_K": null, "mean_field_temperature_K": null, "curie_weiss_temperature_K": 27, "model_keeps_the_order": false, "magnon_bandwidth_meV": null, "mean_spins_with_what_they_induce_μB": {"Ni": 2.0, "Co": 3.0}, "chief_couplings": [{"pair": "Co–Co", "distance_Å": 2.92, "neighbours": 2, "spins": "parallel", "J_meV": 4.55}, {"pair": "Co–Co", "distance_Å": 5.08, "neighbours": 4, "spins": "opposed", "J_meV": 0.06}, {"pair": "Co–Co", "distance_Å": 5.86, "neighbours": 4, "spins": "opposed", "J_meV": -1.22}, {"pair": "Co–Co", "distance_Å": 5.86, "neighbours": 4, "spins": "opposed", "J_meV": -0.41}, {"pair": "Co–Co", "distance_Å": 5.86, "neighbours": 2, "spins": "parallel", "J_meV": -0.4}, {"pair": "Co–Co", "distance_Å": 5.88, "neighbours": 2, "spins": "parallel", "J_meV": -1.01}, {"pair": "Ni–Co", "distance_Å": 2.93, "neighbours": 4, "spins": "half opposed", "J_meV": 2.26}, {"pair": "Ni–Co", "distance_Å": 5.08, "neighbours": 4, "spins": "half opposed", "J_meV": 0.18}, {"pair": "Ni–Co", "distance_Å": 5.08, "neighbours": 4, "spins": "half opposed", "J_meV": 0.08}, {"pair": "Ni–Ni", "distance_Å": 2.94, "neighbours": 2, "spins": "parallel", "J_meV": 1.95}, {"pair": "Ni–Ni", "distance_Å": 5.07, "neighbours": 4, "spins": "opposed", "J_meV": 0.18}, {"pair": "Ni–Ni", "distance_Å": 5.86, "neighbours": 4, "spins": "opposed", "J_meV": -1.5}, {"pair": "Ni–Ni", "distance_Å": 5.86, "neighbours": 2, "spins": "parallel", "J_meV": -1.47}, {"pair": "Ni–Ni", "distance_Å": 5.86, "neighbours": 4, "spins": "opposed", "J_meV": -0.47}, {"pair": "Ni–Ni", "distance_Å": 5.88, "neighbours": 2, "spins": "parallel", "J_meV": -0.57}]}, "ground_state": {"method": "r²SCAN+U", "program": "dft", "energy_above_hull_meV_per_atom": 19, "magnetic_order": "antiferromagnetic"}, "notes_on_the_results": {"notes": ["They are fitted to E = −Σ J e·e over pairs of unit vectors, so a positive J favours parallel spins. There are 16 couplings, out to 6.5 Å, which take in those of longer bonds. Of the couplings, 1 is too small to tell from none, and taken as none. The fit has no separate term for 2 bonds within that reach, the shortest at 6.55 Å, so their couplings are either missing or taken in by others. The fit misses the energies by 0.03 meV per spin, where those energies span 14 meV per spin.", "All of one atom's couplings add up to: Ni +6.98, Co +12.6 meV. In such a sum each counts as positive where it favours this order. In the model, parallel spins lie 1.7 meV per spin above this order, with the structure held.", "Cooled in UppASD, the model ends in a spiral or canted state, 1.3 meV per spin below this order. That gain is 21.5% of the cooled state's energy. In that state the Ni–Co pairs at 2.93 Å that are opposed in this order have a mean cosine of +0.69, and the Ni–Ni pairs at 5.86 Å that are opposed in this order have a mean cosine of −0.04.", "In a classical Monte Carlo (UppASD) the cooled state orders at 19 K, against 53 K in mean field. Since that state isn't the collinear order that was calculated, neither of its temperatures is given as a value.", "With the same couplings, quantum spins that all had one S would have mean-field and Curie–Weiss temperatures (S + 1)/S times as large as these classical ones. But the model's moments differ in size, and if the real spins do too, no such factor holds.", "The remaining notes are on the crystal's structure and ground state.", "The crystal lies 19 meV per atom above another structure of this formula, one built by analogy with a form of ZnNiGeO₄, in space group P4_122."]}, "run_times": {"this_property": ["r²SCAN+U single point, 26 runs (spin-polarised): from 11 s (28 atoms, 36 k-points) to 58 s (56 atoms, 16 k-points) on 16 vCPUs (AMD EPYC), summing to 15 min.", "UppASD, classical Heisenberg Monte Carlo temperature scan with the model's ground state (8 spins and 120 couplings per cell, supercells of some thousands of spins): 53 s on 16 vCPUs (AMD EPYC).", "Together these used 4.2 vCPU-hours."]}}